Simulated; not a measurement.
{"molecule": "Sn(allyl)Cl3", "what": "The cross section and rate for the ionisation of (allyl)trichlorotin by electrons, with its polarisability, in the gas", "formula": "C3H5Cl3Sn", "ligands": {"allyl": "allyl"}, "about": "Each species is calculated as one molecule in vacuum, in its lowest form found. Molecules are chosen to fill series, and some have never been made.", "series": ["The ions of M(allyl)Cl3, in the gas", "The ions of SnCl3X, in the gas"], "method": {"structure": "The lowest form found of the neutral, a singlet, from starts that the learned potential OrbMol-v2 proposed. It was relaxed in ωB97X-D3(BJ), in PySCF.", "cross_section": "The binary-encounter-Bethe (BEB) model of Kim and Rudd (Phys. Rev. A 50, 3954), a formula with no fitted constant, on the binding and kinetic energies of Hartree–Fock orbitals from PySCF 2.15.1. Those are in def2-TZVP. The level with the largest share (97%) of the orbital that ωB97X-D3(BJ)'s ion lacks is moved to ωB97M-V's vertical ionisation energy, as is any that lies above that, and the others keep Hartree–Fock's energies, which are often too deep. The rates depend strongly on those levels, so they're rougher than the peak. It's the total over all the ions that a collision gives, but leaves out excitation followed by autoionisation. Orbitals of like energies are listed together. Atoms beyond Ne have that basis uncontracted, and SBKJC core potentials, after Huo and Kim (Chem. Phys. Lett. 319, 576). Ionisation from those cores is left out.", "on_G₀W₀'s_levels": "The same sum, on ωB97X-D3(BJ)'s orbitals in that basis, with their binding energies from PySCF's G₀W₀ (density-fitted, by analytic continuation), and with no level moved. Each estimates a band of the photoelectron spectrum, without spin–orbit coupling, though beyond about 20 eV a real band often breaks up into satellites. Levels that DFT puts deeper than 40 eV only keep DFT's energies, and are marked so. A level's make-up is Löwdin's, in the free atoms' orbitals.", "dipole_and_polarisability": "ωB97M-V without its VV10 term, in PySCF, with all electrons in x2c-TZVPPall and diffuse functions. The polarisability is the electronic part alone, from the dipole in small static fields."}, "checks_against_measurements": ["On 13 measured peak cross sections of main-group molecules (etchants, CO2 and halides of Si, Ga, Ge and Sn), BEB on Hartree–Fock's levels is off by a mean of 1.54 Å² (20.6%), and it misses the limits that were set beforehand (20% in values, 50% in their differences, and 85% of those with the right sign). Its mean signed error is -9.8%, and its largest is 3.71 Å². Its differences between related molecules are 38% off, and 10 of the 11 that are clearly not zero have the right sign. On those 13, BEB on G₀W₀'s levels is off by 22.7%, and misses the limits too. On 7 more (alcohols, oxides of nitrogen and C2H2), which are too few to judge, the two are off by 12.5% and 20.6%, or 16.1% and 19.5% with a rough value for SiMe4.", "The rates, and the cross sections away from the peak, aren't checked.", "On 240 measured photoelectron bands up to 20 eV, of 50 small closed-shell molecules with no metal (matched in order), G₀W₀ is off by a mean of 0.24 eV (1.6%) and at most 1.0 eV, which passes the limit of 3% that was set beforehand. On 58 measured first bands of closed shells, many with heavy atoms, G₀W₀ is off by a mean of 0.15 eV (1.3%) and at most 0.5 eV, which passes the limit of 3% that was set beforehand. Radicals' aren't checked.", "On 16 measured polarisabilities (of hydrides, halides, three metallocenes and OsO4), ωB97M-V is off by a mean of 0.31 Å³ (3.6%), which passes the limit of 6% that was set beforehand, as do its trends. It had no case like this one, so this counts as unchecked."], "vertical_ionisation_energy_eV": {"ωB97M-V": 9.68, "PBE0-D3(BJ)": 9.51, "r²SCAN-D4": 9.36, "B2GP-PLYP-D3(BJ)": 9.71, "CCSD(T)": 9.88}, "Hartree–Fock_orbitals_[binding_eV,kinetic_eV,electrons]": [[10.0, 27.5, 2, "moved to the ionisation energy"], [12.6, 24.2, 8], [13.1, 22.4, 4], [14.2, 27.9, 2], [14.3, 21.5, 4], [14.6, 24.2, 2], [15.7, 29.9, 2], [16.9, 31.2, 2], [18.1, 19.8, 2], [18.4, 23.9, 2], [21.4, 32.6, 2], [26.1, 37.1, 2], [29.4, 14.7, 4], [29.8, 32.5, 2], [30.2, 19.3, 2], [306.4, 435.9, 6]], "BEB_cross_section_Å²": {"10 eV": 0.0491, "12 eV": 0.37, "15 eV": 2.13, "20 eV": 6.64, "30 eV": 13.0, "50 eV": 18.1, "70 eV": 19.0, "100 eV": 18.3, "200 eV": 14.2, "500 eV": 8.19, "1000 eV": 4.92}, "its_peak": {"eV": 71, "Å²": 19.0}, "BEB_rate_coefficient_for_Maxwellian_electrons_m³_per_s": {"kT = 2 eV": {"value": 3.3e-16, "with_the_methods'_highest_and_lowest_ionisation_energies": [3.1e-16, 3.7e-16]}, "kT = 3 eV": {"value": 3.1e-15, "with_the_methods'_highest_and_lowest_ionisation_energies": [3e-15, 3.3e-15]}, "kT = 5 eV": {"value": 2.3e-14, "with_the_methods'_highest_and_lowest_ionisation_energies": [2.2e-14, 2.3e-14]}, "kT = 10 eV": {"value": 1.3e-13, "with_the_methods'_highest_and_lowest_ionisation_energies": [1.3e-13, 1.3e-13]}}, "on_G₀W₀'s_levels": {"G₀W₀_levels_[binding_eV,kinetic_eV,electrons,make-up]": [[9.9, 29.1, 2, "79% C 2p"], [11.9, 24.4, 8, "91% Cl 3p"], [12.2, 22.5, 4, "99% Cl 3p"], [13.3, 30.2, 2, "50% C 2p, 34% H 1s"], [13.5, 21.2, 2, "69% Cl 3p"], [13.6, 23.7, 4, "56% Cl 3p, 22% C 2p"], [14.5, 28.8, 2, "55% C 2p, 22% H 1s"], [15.6, 31.2, 2, "70% C 2p, 23% H 1s"], [16.8, 26.5, 2, "61% C 2p, 25% H 1s"], [17.0, 17.8, 2, "36% Cl 3p, 27% Sn 5s"], [19.4, 33.1, 2, "38% C 2p, 31% H 1s"], [22.8, 38.0, 2, "48% C 2s, 23% H 1s"], [24.8, 15.3, 4, "86% Cl 3s"], [25.6, 35.5, 2, "56% C 2s"], [25.7, 15.4, 2, "69% Cl 3s"], [280.4, 435.4, 6, "99% C 1s", "DFT's"]], "BEB_cross_section_Å²": {"10 eV": 0.00757, "12 eV": 0.345, "15 eV": 2.97, "20 eV": 8.13, "30 eV": 15.2, "50 eV": 20.6, "70 eV": 21.4, "100 eV": 20.4, "200 eV": 15.7, "500 eV": 8.94, "1000 eV": 5.35}, "its_peak": {"eV": 68, "Å²": 21.4}, "BEB_rate_coefficient_for_Maxwellian_electrons_m³_per_s": {"kT = 2 eV": 4.1e-16, "kT = 3 eV": 3.9e-15, "kT = 5 eV": 2.8e-14, "kT = 10 eV": 1.5e-13}, "agreement": "Its first level, at 9.94 eV, is 3% above ωB97M-V's vertical ionisation energy. Its peak is 12% above that on Hartree–Fock's levels, and its rate at kT = 3 eV is 26% above theirs."}, "in_ωB97M-V": {"dipole_moment_D": 3.26, "mean_polarisability_Å³": 17.6}, "atoms_in_ωB97X-D3(BJ)_Å": "Sn 0.000 0.000 0.000; C -1.802 1.110 0.146; C -1.555 2.494 -0.361; C -1.888 2.913 -1.576; H -2.103 1.088 1.195; H -2.541 0.572 -0.450; H -1.037 3.168 0.317; H -1.666 3.922 -1.902; H -2.391 2.262 -2.284; Cl 1.769 1.147 0.915; Cl 0.529 -0.416 -2.196; Cl -0.093 -2.038 1.061", "run_times": ["ωB97X-D3(BJ) relaxations of a neutral species, with its vibrations, and its single points in four functionals and with spin–orbit coupling, and its ions at that structure, its Hartree–Fock orbitals and its dipole in small fields, in PySCF (12 atoms): 1,358 s on 8 vCPUs (Intel Xeon).", "ωB97X-D3(BJ) single points of a neutral and its cation, with the neutral's Hartree–Fock orbitals and G0W0 levels, in PySCF (12 atoms): 161 s on 8 vCPUs (AMD EPYC)."]}